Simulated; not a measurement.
{"step": "SiHCl2* → SiHCl* + Cl*", "face": "CsCl-type RuSi(110)", "about": "Part of a network of reactions for the thermal atomic layer deposition of RuSi on itself. The slab was cut from the crystal at rev-vdW-DF2's lattice (a = 2.931 Å), and is 6.3 Å thick, with its lowest 50% of atoms held and Ru and Si outermost. In rev-vdW-DF2 it had the lowest surface energy of 8 endings of 5 low-index faces that aren't polar, each in its smallest cell, at chemical potentials midway between those of the film's equilibria with its two neighbouring solids. In rev-vdW-DF2's tests of this slab with Cl, CO and an adatom, a finer k-mesh than the energies' moved an energy of adsorption by up to 0.03 eV (1.5%), a wider cell (where the site was the same) by 0.02 eV (1.1%), and more held layers by 0.04 eV (2.2%), where the percentages are of those energies' mean size. The film is taken to be this form of the crystal, though it may grow in another, or be amorphous.", "method": "Plane-wave PAW DFT in our DFT code. rev-vdW-DF2 made the structures and vibrations, from starts that learned potentials proposed, and r²SCAN+rVV10, optB88-vdW and RPBE are single points on those structures. optB88-vdW is close kin to rev-vdW-DF2, so their agreement shows little, and RPBE has no dispersion, so it binds large fragments too weakly. A star marks what is adsorbed. Each fragment is alone in its cell on a clean face, where a film that grows is crowded and rough. Energies are electronic, with no zero-point energy unless they say so. The slab is Ru32Si32, with its lowest 32 atoms held, in a cell of 0.97 nm² by 22.5 Å, with a dipole correction. Its k-mesh is 2×2 shifted for structures and 3×3 for energies, which are extrapolated from a Gaussian smearing of 0.2 eV. Each energy had a search for lower electronic states. rev-vdW-DF2's also tested for a magnet, and the other methods have spin only where it found one. Wavenumbers are with the slab held still, so by the reduced mass the stretch of a bond to one of its atoms is too low, by up to about half where that atom is much the lighter. Reactants and products are each at their lowest found, and apart, from runs that aren't among those timed here. Atoms count as bonded within 1.22 times the sum of their covalent radii plus 0.1 Å, and hollows of different stacking aren't told apart.", "search": "The learned potential PET-MAD began 18 scans and 40 guesses with the bonds half made, and refined the lowest, which it also tried at 24 other places. Another learned potential climbed from 32 copies of the lowest tops. DFT tried 2 of the lowest paths, and a lower one may exist. Moves between sites and conformers are taken to be faster than the step. One calculator jumped between all these structures, which is the likely cause of any warning on its trajectory's energy.", "known_errors": ["Against 15 barriers of small molecules on Ru, Rh, Ir and NiAl, derived from measurements (three are those of functionals that match molecular beams, one of them RPBE), the mean absolute error was 0.41 eV (46% of the mean size) in rev-vdW-DF2, 0.50 (55%) in r²SCAN+rVV10, 0.35 (39%) in optB88-vdW and 0.16 (18%) in RPBE. On average rev-vdW-DF2 put the 7 from the gas 0.56 eV (77%) too low, the 5 splittings on the surface 0.29 eV (31%) too low and the 3 recombinations 0.28 eV (22%) too high. In rev-vdW-DF2, 29 differences between them of over 0.2 eV (0.87 on average) were 58% off, and 86% had the right sign. So rev-vdW-DF2 missed our pass mark (0.2 eV and 25%, with differences under 50% off and 85% right in sign). RPBE met it. Trends between faces are barely tested. No measured case had a halogen, a precursor or a large ligand, or was on Mo or a silicide.", "A random 162 steps were searched again on PET-MAD alone, about three times as hard and from another seed. In rev-vdW-DF2 its top was over 0.1 eV lower (about 14% of a typical barrier) in 24, and that much higher in 11. Only 10 of the lower ones were converged saddles that lead to the products, and those were at most 0.5 eV lower.", "As a test of the program alone, VASP made r²SCAN+rVV10 single points on the same structures for 1099 steps of smaller fragments without spin. Its barriers differed from our DFT code's by a mean 0.004 eV (0.6% of their mean size), and by at most 0.03."], "outcome": "The top is a saddle that was converged on DFT's forces, with a negative curvature along its mode. DFT relaxations from its two sides gave the structures before and after it. Those could stop at 0.05 eV/Å, so either may be a shelf and no true minimum.", "top_above_the_reactants_eV": {"rev-vdW-DF2": 0.73, "r²SCAN+rVV10": 0.78, "optB88-vdW": 0.79, "RPBE": 0.86, "range": "0.13 eV, 16% of their mean size (0.06 eV without RPBE)"}, "reaction_energy_eV": {"rev-vdW-DF2": 0.56, "r²SCAN+rVV10": 0.67, "optB88-vdW": 0.54, "RPBE": 0.67, "range": "0.13 eV, 21% of their mean size (0.13 eV without RPBE)", "signs": "agree"}, "rates": {"about": "By transition-state theory, at kT/h over the highest in free energy of the top and the two sides, with no tunnelling, diffusion or count of equivalent paths. Where two fragments meet, a constant is per site, and is to be multiplied by both coverages. The adsorbate's atoms vibrate harmonically on a rigid slab, with imaginary modes and those under 50 cm⁻¹ raised to that, which understates the entropy of what is loosely bound.", "°C": [200, 300, 400], "forward": {"rev-vdW-DF2_zero_point_change_to_the_top_eV": -0.03, "rev-vdW-DF2_prefactor_over_the_top_at_300_°C_per_s": "5.1e+12", "log10_rate_constant_per_s": {"rev-vdW-DF2": [5.2, 6.5, 7.5], "r²SCAN+rVV10": [4.6, 6.1, 7.1], "optB88-vdW": [4.6, 6.1, 7.1], "RPBE": [3.9, 5.4, 6.5], "range": [1.3, 1.1, 1.0], "range_without_RPBE": [0.6, 0.4, 0.4]}}, "backward": {"rev-vdW-DF2_zero_point_change_to_the_top_eV": -0.03, "rev-vdW-DF2_prefactor_over_the_top_at_300_°C_per_s": "1.3e+12", "log10_rate_constant_per_s": {"rev-vdW-DF2": [10.5, 10.8, 11.0], "r²SCAN+rVV10": [11.1, 11.3, 11.4], "optB88-vdW": [9.8, 10.2, 10.5], "RPBE": [10.4, 10.7, 10.9], "range": [1.3, 1.1, 0.9], "range_without_RPBE": [1.3, 1.1, 0.9]}}}, "in_rev-vdW-DF2": {"apart": {"SiHCl2*": "Si to 2 Ru; H to 1 Ru", "Cl*": "Cl to 2 Ru", "SiHCl*": "Si to 2 Ru and 1 Si"}, "along_the_path": {"before": {"eV_against_the_top_on_the_structures_mesh": -0.72, "parting_Si2–Cl4_Å": 2.09, "bonded": "Si to 2 Ru; H to 1 Ru"}, "top": {"eV_against_the_top_on_the_structures_mesh": 0.0, "parting_Si2–Cl4_Å": 2.83, "bonded": "Si to 2 Ru and 1 Si; H to 1 Ru; Cl to 1 Ru"}, "after": {"eV_against_the_top_on_the_structures_mesh": -0.02, "parting_Si2–Cl4_Å": 3.44, "bonded": "Si to 2 Ru and 1 Si; H to 1 Ru; Cl to 1 Ru"}}, "at_the_top": {"bonds_to_the_slab_Å": {"Si2–Ru(s)": [2.32, 2.38], "Si2–Si(s)": [2.65], "H3–Ru(s)": [1.7], "Cl4–Ru(s)": [2.58]}, "own_bonds_Å": {"Cl1–Si2": 2.05, "Si2–H3": 1.78}, "bader_charge_e": -0.15, "bader_charges_e": {"Cl1": -0.7, "Si2": 1.4, "H3": -0.33, "Cl4": -0.53}, "work_function_eV": {"clean": 5.14, "with_it": 5.23}, "d_band_centre_of_the_bonded_atoms_when_clean_eV": -1.33, "largest_move_of_a_slab_atom_Å": 0.22, "wavenumbers_cm-1": "35i 57 74 78 135 184 218 264 345 578 828 1717", "structure_Å": "Cl1 0.00 0.00 3.82; Si2 0.30 -0.15 1.79; H3 1.02 1.48 1.70; Cl4 2.94 -1.04 2.23; Si(s) 1.69 -1.23 -0.18; Ru(s) 0.81 1.35 0.02; Ru(s) -0.81 -1.07 -0.03; Ru(s) 4.15 -1.14 -0.05"}}, "run_times": ["a search for a fragment's poses with the learned potential PET-MAD (68 atoms): 302 s on 16 vCPUs (AMD EPYC).", "a search for a step's saddles with the learned potential PET-MAD (68 atoms): 595 s on 16 vCPUs (AMD EPYC).", "rev-vdW-DF2 search for a saddle and its ends in our DFT code, with the learned potential PET-MAD choosing the steps (68 atoms): 356 s on 16 vCPUs (AMD EPYC).", "rev-vdW-DF2 relaxation of a slab in our DFT code (64 atoms): 22 s on 16 vCPUs (AMD EPYC).", "rev-vdW-DF2 single point on a slab in our DFT code, with a search for lower electronic states, 3 runs (64 to 68 atoms): 13 to 246 s each on 16 vCPUs (AMD EPYC).", "r²SCAN+rVV10 single point on a slab in our DFT code, with a search for lower electronic states, 2 runs (64 to 68 atoms): 57 to 126 s each on 16 vCPUs (AMD EPYC).", "optB88-vdW single point on a slab in our DFT code, with a search for lower electronic states, 2 runs (64 to 68 atoms): 25 to 46 s each on 16 vCPUs (AMD EPYC).", "RPBE single point on a slab in our DFT code, with a search for lower electronic states, 2 runs (64 to 68 atoms): 15 to 38 s each on 16 vCPUs (AMD EPYC).", "searches for saddles and their ends with a learned potential, and not DFT (68 atoms): 6 s on one shared H100.", "rev-vdW-DF2 force constants of an adsorbate by finite differences in our DFT code (68 atoms): 271 s on 16 vCPUs (AMD EPYC)."]}